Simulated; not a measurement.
{"formula": "Ti2C", "space_group": "Fd-3m", "property": "a calculation that gave no result", "of": {"calculation": "a search for hops corrected by DFT", "settings": {"ion": "Ti", "by": "interstitial", "directions": 1}}, "method": {"name": "a search for hops corrected by DFT, for the crystal as relaxed in r²SCAN", "program": "UPET 0.3.1, and the DFT code"}, "structure": {"origin_choice": 2, "cell": {"a": 8.621}, "sites": [["Ti", "32e", 0.2437, 0.2437, 0.2437], ["C", "16c", 0, 0, 0]], "relaxed_in": "r²SCAN", "starting_structure": "a calculated one from the Materials Project"}, "ground_state": {"method": "r²SCAN", "program": "dft", "energy_above_hull_meV_per_atom": 5, "magnetic_order": "none"}, "notes_on_the_results": {"notes": ["No barrier is given for interstitial Ti, since DFT didn't settle the saddle in 10 steps from the learned potential's structure. The search ran in the learned potential PET-OMat, in a supercell of 48 atoms that repeats every 8.6 Å, with the crystal's lattice held. The interstitial is neutral, since the crystal is a metal. As the potential relaxes it in this supercell, without DFT, the interstitial can rest in several forms. Form A is at (0.18, 0.46, 0.29), with 2 C at 2.33 Å and 3 Ti at 2.10 to 2.26 Å. Form B, which is 0.13 eV higher, is at (0.08, 0.08, 0.58), with 3 Ti at 2.15 Å. Form C, which is 0.36 eV higher, is at (0.23, 0.37, 0.38), with 2 C at 2.44 Å and 2 Ti at 2.08 Å. Form D, which is 0.60 eV higher, is a pair of Ti atoms 2.04 Å apart that share one Ti site. In r²SCAN, form A is the lowest, and form B is 0.03 eV higher, form C is 0.05 eV higher and form D is 0.27 eV higher. Energies are counted from the interstitial's lowest form, and the potential's values, in the same supercell, are in brackets. Those, and the lengths of the hops, come from structures that the potential relaxed and DFT didn't. The interstitial's hops calculated in r²SCAN are one from form A to form A, of 0.76 Å, with its saddle at 0.21 eV (0.14); one from form B to form B, of 1.04 Å along ⟨110⟩, at 0.29 eV (0.30); one from form A to form B, of 1.48 Å, at 0.37 eV (0.44). DFT's steps broke off before they had settled the saddle at 0.29 eV, so that energy is only the last step's, and is no result. The potential's own energies, on structures that it relaxed and DFT didn't, give 0.44 eV in this supercell. Taken as they stand, DFT's give a path in all three directions at 0.37 eV. That figure comes from a run that broke down, so it is no result. DFT starts each form from the potential's structure, and can relax it into another, so two forms with one energy in DFT may have become the same. Within one search, any second potential only recalculates the energies, with no atom moved, and its figures aren't given here."]}, "run_times": {"this_calculation": ["The learned potential PET-MAD, relaxations and nudged elastic bands for an interstitial's hops (49 atoms, at least 10 paths, minima and saddles relaxed again with 193 atoms): 13 min on 16 vCPUs (Intel Xeon).", "The learned potential PET-OMat, relaxations and nudged elastic bands for an interstitial's hops (49 atoms, at least 5 paths, minima and saddles relaxed again with 193 atoms): 7.9 min on 16 vCPUs (AMD EPYC).", "The learned potential PET-OMat, finite-difference Hessian to precondition DFT's steps, 7 runs (49 atoms): 23 to 26 s each on 4 vCPUs (Intel Xeon), summing to 2.9 min.", "r²SCAN single point, 29 runs (49 atoms, 5×5×5 k-mesh): 28 s to 2.7 min each on 16 vCPUs (AMD EPYC), summing to 40 min.", "Together these used 17 vCPU-hours."]}}